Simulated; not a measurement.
{"film": "amorphous InGaZnO₄ of low density (5.53 g/cm³)", "defect": "an oxygen vacancy", "method": "Plane-wave PAW DFT in VASP 6.6.1, with the potentials In_d, Ga_d_GW, Zn, O and H, at 450 eV, in a periodic amorphous cell of about 72 metal atoms, made self-consistent at the one k-point (¼, ¼, ¼). Each run begins with a rough one in PBEsol, which in a charged cell gives a BRMIX warning, as it starts from neutral atoms. Every run is a single point at a structure that r²SCAN relaxed in our DFT code, in a cell that a learned potential had quenched. A defect's structure is a minimum from a search about one site. It needn't be the lowest there, nor its charge the stable one. The cell has one defect for about 100 O, and a uniform background cancels any charge. Its O are matched to the perfect film's by the least movement, which also names any vacant site, and a distance from the defect is from the nearest of that site and its H. r²SCAN and LAK are meta-GGAs, and HSE06 is a screened hybrid. A hyperfine coupling, as ESR or ENDOR sees it, is between the cell's one unpaired electron and a nucleus, with the atoms at rest, scalar relativity and no spin–orbit coupling. It has an isotropic (Fermi contact) part and a dipolar one, and its principal values include both. The core's polarisation is included for O, and left out for the metals. The nuclear g-factors are 5.586 for ¹H, −0.758 for ¹⁷O, 1.231 for ¹¹⁵In, 1.344 for ⁶⁹Ga and 0.350 for ⁶⁷Zn, from PySCF's table. An atom's spin is that within its own sphere, so the atoms' spins add up to less than one, and H's small sphere holds only about 37% of a neutral H atom's. The spread is the share of the atoms over which the spin lies, by the participation ratio of their spins' sizes. The pattern's standard deviation is that in field of all the ESR lines together, resolved splittings included, from the couplings of all the cell's In, Ga and H, taken as those isotopes, over all directions, at a g of 2 and in a much greater field. It isn't one line's width, and where one nucleus gives most of it, ESR may see separate lines. In, Ga and Zn count as bonded to O within 2.65, 2.35 and 2.5 Å, and to H within 2.45, 2.2 and 2.25, and H to O within 1.3.", "film's_making": "The film is modelled by 8 cubic, periodic and stoichiometric cells of 168 atoms, with no surface and no hydrogen of their own. A learned potential cooled each from a melt, at 10 K/ps from 1,900 to 700 K, in a swollen box that it then released, which left it less dense, with wider voids. r²SCAN relaxed the cells to zero pressure, though a cube keeps a shear stress of about 1 GPa, and aged them: it put a vacancy (neutral, and +2) or a proton at each O, or a hydride beside each metal atom, relaxed, undid that and relaxed again, and kept any form that was over 0.04 eV lower with no O–O or metal–metal bond. A wider search can still find lower ones. A sputtered or ALD film isn't made so, and its structure may differ.", "known_errors": "Such a form is almost never the stable one, and many sites have none. Of about 2,100, 99% lay over the mean of the two neighbouring charges in HSE06, and a neutral H atom by 1.7 to 3.2 eV. In eight small radicals in r²SCAN, each element's largest principal values were on average within 3% of those of PySCF with all electrons. In another, whose spin lies in a p orbital of O, r²SCAN's isotropic part there was 50% too large, and HSE06's 4%. At a Zn with spin in its d shell, the core's term that is left out can exceed the isotropic coupling. In six defects' cells in r²SCAN, four k-points moved the largest isotropic coupling by at most 3%, though in three the gap closed, so a larger cell, which wasn't tried, might not hold the electron so. LAK's and HSE06's values are at r²SCAN's structure, and would differ at their own. No second code has repeated a film.", "lab_check": "Against the largest principal values at ten nuclei, of interstitial Zn in ZnSe, H in CaF₂, muonium in MgO and the radicals ZnH, GaO and InO, HSE06's median miss was 5%, with eight within 30%, which passes our bars of 15% and three quarters. r²SCAN's was 5%, and LAK's 6%. But the only Ga and In among them, in GaO and InO, were 46 and 68% too small in HSE06, 30 and 44% in r²SCAN, and 10 and 12% in LAK. We found no measured coupling of a vacancy, or in a film.", "series": "Hyperfine couplings: oxygen vacancies in amorphous InGaZnO₄ of low density (5.53 g/cm³)", "cell": {"name": "cell 5, site 99", "atoms_with_no_defect": "In24 Ga24 Zn24 O96", "side_Å": 13.09, "film's_density_g/cm³": 5.53}, "charge": "+1", "metals_about_the_vacant_site_in_the_perfect_film": "In2Ga", "atoms_within_4_Å_of_the_defect_or_described_below,_by_their_numbers_in_this_cell,_xyz_in_Å": "the vacant site: 0.00 0.00 0.00; Ga 27: 1.17 1.55 0.34; In 20: 1.03 -0.81 -1.47; O 166: 0.61 -2.51 0.40; O 145: -2.54 0.64 -0.22; O 93: -0.35 2.46 0.96; In 12: -2.33 -1.27 0.65; Ga 29: -2.04 1.69 1.22; O 147: -1.85 0.16 2.27; O 161: 2.83 -1.08 -0.18; O 116: -1.72 -2.20 -1.23; O 74: 2.45 1.19 1.57; Zn 61: 2.62 -0.73 1.79; O 134: 1.81 2.60 -0.99; O 85: -0.04 -0.69 -3.25; Ga 45: 0.18 -2.73 2.16; O 159: -1.66 -2.60 2.14; O 130: 1.32 -2.86 -2.11; O 124: 2.65 -0.07 -2.76; O 92: 1.48 -1.86 3.07; Zn 55: 0.39 3.50 -1.85; In 15: -0.28 -3.84 -1.09; In 8: -0.29 4.55 1.33", "electrons": "one more than O²⁻, OH⁻, H⁻ and H₂ need", "spin's_spread": {"r²SCAN": 0.051, "LAK": 0.052, "HSE06": 0.046}, "atom_with_the_most_spin_in_its_sphere": {"r²SCAN": "Ga 27", "LAK": "Ga 27", "HSE06": "Ga 27"}, "nuclei,_which_are_any_H_and_the_atoms_with_the_most_spin_or_contact_density": [{"nucleus": "⁶⁹Ga of atom 27", "neighbours": "O at 1.82, 1.82 and 1.87 Å; nearest metal In at 2.97 Å", "from_the_defect_Å": 1.96, "in_the_perfect_film": "O at 1.84, 1.84, 1.86 and 1.87 Å; nearest metal Zn at 3.03 Å", "moved_from_there_Å": 0.27, "spin_in_s,_p_and_d": {"r²SCAN": "0.047 0.075 0.013", "LAK": "0.048 0.075 0.013", "HSE06": "0.048 0.079 0.014"}, "isotropic_coupling_MHz": {"r²SCAN": 876, "LAK": 896, "HSE06": 883}, "principal_values_MHz": {"r²SCAN": [821, 824, 983], "LAK": [837, 839, 1012], "HSE06": [827, 829, 995]}}, {"nucleus": "¹¹⁵In of atom 20", "neighbours": "O at 2.09, 2.17, 2.20, 2.23 and 2.56 Å; nearest metal Ga at 2.95 Å", "from_the_defect_Å": 1.97, "in_the_perfect_film": "O at 2.05, 2.12, 2.15, 2.19 and 2.29 Å; nearest metal Ga at 2.96 Å", "moved_from_there_Å": 0.12, "spin_in_s,_p_and_d": {"r²SCAN": "0.049 0.057 0.014", "LAK": "0.052 0.062 0.012", "HSE06": "0.058 0.059 0.014"}, "isotropic_coupling_MHz": {"r²SCAN": 1436, "LAK": 1390, "HSE06": 1583}, "principal_values_MHz": {"r²SCAN": [1369, 1374, 1564], "LAK": [1319, 1325, 1528], "HSE06": [1509, 1516, 1725]}}, {"nucleus": "¹⁷O of atom 161", "neighbours_(and_how_many_O_each_metal_has)": "Ga at 1.88 Å (4 O), Zn at 2.02 Å (4 O), Zn at 2.18 Å (6 O), In at 2.23 Å (5 O)", "from_the_defect_Å": 3.04, "in_the_perfect_film": "Ga at 1.86 Å (4 O), Zn at 2.00 Å (4 O), Zn at 2.13 Å (6 O), In at 2.29 Å (5 O)", "moved_from_there_Å": 0.03, "spin_in_s,_p_and_d": {"r²SCAN": "0.004 0.085 0.000", "LAK": "0.004 0.082 0.000", "HSE06": "0.005 0.085 0.000"}, "isotropic_coupling_MHz": {"r²SCAN": -36.0, "LAK": -39.2, "HSE06": -36.6}, "principal_values_MHz": {"r²SCAN": [-19.5, -19.6, -69.0], "LAK": [-24.1, -24.3, -69.3], "HSE06": [-19.7, -20.0, -70.2]}}, {"nucleus": "¹⁷O of atom 134", "neighbours_(and_how_many_O_each_metal_has)": "Ga at 1.82 Å (3 O), Zn at 1.89 Å (4 O), Zn at 1.97 Å (4 O)", "from_the_defect_Å": 3.32, "in_the_perfect_film": "Ga at 1.86 Å (4 O), Zn at 1.88 Å (4 O), Zn at 1.98 Å (4 O)", "moved_from_there_Å": 0.21, "spin_in_s,_p_and_d": {"r²SCAN": "0.004 0.063 0.000", "LAK": "0.005 0.067 0.000", "HSE06": "0.004 0.060 0.000"}, "isotropic_coupling_MHz": {"r²SCAN": -35.9, "LAK": -39.2, "HSE06": -34.4}, "principal_values_MHz": {"r²SCAN": [-22.8, -23.4, -61.6], "LAK": [-26.2, -27.1, -64.3], "HSE06": [-21.8, -22.3, -59.2]}}, {"nucleus": "¹¹⁵In of atom 8", "neighbours": "O at 2.10, 2.10, 2.13, 2.18 and 2.21 Å; nearest metal Ga at 2.91 Å", "from_the_defect_Å": 4.75, "in_the_perfect_film": "O at 2.07, 2.10, 2.10, 2.18 and 2.20 Å; nearest metal Ga at 2.88 Å", "moved_from_there_Å": 0.06, "spin_in_s,_p_and_d": {"r²SCAN": "0.003 0.003 0.001", "LAK": "0.003 0.003 0.001", "HSE06": "0.003 0.002 0.001"}, "isotropic_coupling_MHz": {"r²SCAN": 90.1, "LAK": 75.9, "HSE06": 74.8}, "principal_values_MHz": {"r²SCAN": [86.9, 87.2, 96.3], "LAK": [72.5, 72.7, 82.5], "HSE06": [71.7, 71.7, 80.9]}}, {"nucleus": "⁶⁷Zn of atom 61", "neighbours": "O at 1.94, 1.99, 2.02 and 2.05 Å; nearest metal Ga at 3.07 Å", "from_the_defect_Å": 3.26, "in_the_perfect_film": "O at 1.94, 2.00, 2.01 and 2.07 Å; nearest metal Ga at 3.03 Å", "moved_from_there_Å": 0.05, "spin_in_s,_p_and_d": {"r²SCAN": "-0.002 -0.001 0.002", "LAK": "-0.002 -0.002 0.001", "HSE06": "-0.001 -0.001 0.001"}, "isotropic_coupling_MHz": {"r²SCAN": -6.4, "LAK": -7.1, "HSE06": -5.8}, "principal_values_MHz": {"r²SCAN": [-6.0, -6.5, -6.8], "LAK": [-6.7, -7.1, -7.5], "HSE06": [-5.5, -5.8, -6.1]}}], "ESR_pattern's_standard_deviation_mT": {"whole": {"r²SCAN": 152.0, "LAK": 147.7, "HSE06": 166.8}, "without_the_nucleus_that_adds_most": {"r²SCAN": 36.4, "LAK": 36.9, "HSE06": 36.3}}, "run_times": ["r²SCAN single point with spin, and hyperfine couplings, in VASP (167 atoms): 2,707 s on 16 vCPUs (AMD EPYC).", "LAK single point with spin, and hyperfine couplings, in VASP (167 atoms): 3,485 s on 16 vCPUs (AMD EPYC).", "HSE06 single point with spin, and hyperfine couplings, in VASP (167 atoms): 3,536 s on 32 vCPUs (AMD EPYC)."]}